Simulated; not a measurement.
{"property": "capture of carriers at a defect's level", "host": "Hf₀.₅Zr₀.₅O₂ in hafnia's polar orthorhombic form, with Hf and Zr in alternate (001) planes", "formula": "HfZrO4", "space_group": "Pc", "defect": "C on a site of O next to a vacancy of O", "symbol": "C_O–v_O", "level": "(0/-1)", "lies_on": "site 1 of O's 4 kinds (1 Hf and 2 Zr at a mean 2.11 Å in the crystal) and site 4 of O's 4 kinds (2 Hf and 2 Zr at a mean 2.19 Å in the crystal)", "series": ["Capture at the levels of C_O–v_O in Hf₀.₅Zr₀.₅O₂ in hafnia's polar orthorhombic form, with Hf and Zr in alternate (001) planes", "Capture at the (0/-1) level of C_O in Hf₀.₅Zr₀.₅O₂ in hafnia's polar orthorhombic form, with Hf and Zr in alternate (001) planes, alone and with a neighbouring defect", "Capture at the (0/-1) level of v_O in Hf₀.₅Zr₀.₅O₂ in hafnia's polar orthorhombic form, with Hf and Zr in alternate (001) planes, alone and with a neighbouring defect"], "method": "Every value is calculated by DFT, and not measured, in our plane-wave PAW DFT code. Each is under its method's name: the screened hybrid HSE06; DD-r²SCAN, which is r²SCAN with a share of 1/ε∞ = 0.205 of unscreened exact exchange; the middle-range hybrid HISS; or plain r²SCAN, whose gap is too narrow. The cell has 144 sites, on r²SCAN's lattice, with one mean-value k-point and smooth cutoffs centred on 510 eV (HSE06 and HISS) and 540 eV (DD-r²SCAN and r²SCAN). Each charge's start came from a search of many sites, shapes and spins in r²SCAN and HSE06, on an earlier build. HSE06 relaxed those starts. To find two states that a downhill path joins, one charge's structure is then given the other charge and relaxed. Each method relaxed both states at those spins, and followed each along the line through the minima, with closed shells kept unpolarised. Lower electronic states were searched for at both minima's structures, and not at the other points. The points take a looser SCF tolerance than the default, which moved a test's energy by under 0.2 meV. Where the carrier leaves its orbital on the defect, the difference of the two curves is extended as a straight line. Levels have Kumagai and Oba's correction (Phys. Rev. B 89, 195205), and count from that method's own band edges. The ions beyond the cell are added, as a second vibration that a point charge displaces, to the relaxation energies, Huang–Rhys factors, light, barriers and cross-sections. Cross-sections follow Alkauskas, Yan and Van de Walle (Phys. Rev. B 90, 075202), on each method's anharmonic curves. All take HSE06's electron–phonon coupling with the bands within 26 meV of the edge, uncorrected for the cell's charge, and a point charge's Sommerfeld factor at HSE06's harmonic mean mass. That analysis is by our own code. There is no spin–orbit coupling, dispersion term, vibrational entropy or narrowing of the gap by vibrations.", "lab_check": {"result": "This kind missed most of the marks that were set before it was compared with measurements. Only its levels passed. The figures are HSE06's, mostly for Si, Ge and GaN, and no gate oxide or silicon nitride was checked.", "levels": "Passed in HSE06 and DD-r²SCAN, and missed in the other two. 55 of 57 were found, and missed by 0.13 eV on average (10% of the gap), and by up to 0.67. DD-r²SCAN's missed by 0.13, HISS's by 0.18 and r²SCAN's by 0.28. Differences within a host missed by 0.14 eV, which is 90% of their mean size, though those over 0.2 eV had the right sign in 93% of pairs. The only three in oxides (Ga₂O₃ and ZnO) were all about 0.4 eV too shallow (34 to 71% of their depth). HSE06's gaps of GaN and AlN are 8% too narrow, and the other hybrids' 5 to 16% too wide. Oxides' gaps may be further off.", "relaxation_energies": "Missed. 20 were too large by 0.17 eV on average (53% of the measured mean), as an offset and not a factor, and the other hybrids' were larger still. In GaN about 0.07 eV of that comes from how the measured ones are defined. Changes within a host were good to 28%, and those over 0.1 eV had the right sign in 96% of pairs. Ten phonon energies were 37% too low, largely as they leave out the ions beyond the cell.", "light": "Missed. All 16 energies were too low, by 0.45 eV on average (17%; DD-r²SCAN's missed by 12% and HISS's by 11%) and by up to 1.3 in ZnO, though changes over 0.2 eV within a host all had the right sign. Ten widths in GaN were within 11% on average, but their order was unreliable.", "cross_sections": "Missed badly. 30 of 44 got a value. The 16 that release under three times their relaxation energy were off by a median factor of 10, and by up to 10⁵. The other 14 were off by a median factor of about 6,000, and by up to 10¹⁰ or more, nearly all too low, as were all 7 at attractive centres.", "barriers": "Missed. The cross-sections' own had a value for only 11, which missed by 0.02 eV on average, or as much as their size. Of the 16 classical barriers on the curves, 8 were under 0.1 eV, and the rest were 0.12 to 2.3 eV. So a high barrier or a small cross-section here doesn't show that the real capture is slow."}, "known_error": "A random sample, of 69 levels of 25 defects, was repeated in HSE06 in a cell about twice as large, at one k-point. In gaps over 2 eV the levels moved by 0.3% of the gap on average, the relaxation energies by 1.5% of their mean and the barriers by 5% of theirs. In narrower gaps those were 1.3%, 7% and 27%, the last mostly in a few cases. Cross-sections typically moved under twofold, but at worst by over 10⁵ (in Ge). By the later, fuller set of those repeats, about one in nine distances between the minima, and one in seven Huang–Rhys factors, moved by 10% or more. Searching 26 crossings in all coordinates changed their barriers by about 20% of their mean, and lowered 5 by over 0.1 eV. In a small cell, VASP's HSE06 repeated 172 sums of the two relaxation energies to 0.3% of their mean in the wider gaps, and to 0.5% in the narrower. In one more it ended in another electronic state, and was 55% higher. A barrier that rests on an extended curve is rough. Searching 61 defects again, with three times the random moves, found a lower state at 7 of their 183 stable charges (4%).", "definitions": "Q is the mass-weighted distance along the straight line from the higher charge's minimum (x = 0) to the lower's (x = 1). A charge's relaxation energy is its energy at the other's structure above its own minimum. Its phonon energy is from the cell's curvature along Q about that minimum, and its Huang–Rhys factor counts the phonons in its relaxation. A barrier on the curves is the least classical energy at which the two states meet, with the carrier at its band's edge. Tunnelling or a crossing off the line can make a real activation energy far lower, and a repulsive centre's field adds to it. Marcus's is (released − λ)²/4λ, for the mean relaxation energy λ, where the two are within twofold. A capture is inverted if it releases more than the final charge's relaxation energy. Light's energies are vertical ones, between the level and that band's edge. They're given where they lie in the gap and both charges keep the carrier on the defect, and don't show that it glows. A width is at half height, for a Gaussian. It takes one vibration along the line for all those in the cell, and so is narrower than they would give wherever soft and stiff ones both take part. A cross-section is for direct capture by many phonons alone, into one final structure, and is the coefficient over √(3kT/m), with the density-of-states mass. It leaves out capture through excited or hydrogen-like states, other vibrations, Auger capture and light, so a real one can be far larger. The carrier is taken to be in its band, though many oxides trap holes by themselves. A host's atom between the sites, with an empty site beside it, has sometimes just swung aside by about 1 Å, with its bonds whole. A small v is a vacancy.", "notes_with_values_in_HSE06_unless_they_name_another_method": ["In this host HSE06 traps a hole with no defect, about 0.35 eV from its band's edge. So a defect binds one only by as much as its level is deeper than that.", "Some of these results are doubtful; see the notes after them."], "band_gap_eV": {"HSE06": 5.62, "DD-r²SCAN": 6.33, "HISS": 6.49, "r²SCAN": 4.47}, "level_above_valence_band_eV": {"HSE06": 4.39, "DD-r²SCAN": 4.71, "HISS": 5.03, "r²SCAN": 3.54}, "distance_between_the_minima_u½Å": {"HSE06": 2.92, "DD-r²SCAN": 2.92, "HISS": 2.96, "r²SCAN": 2.87}, "longest_move_of_an_atom_Å": {"HSE06": 0.19, "DD-r²SCAN": 0.19, "HISS": 0.19, "r²SCAN": 0.2}, "part_of_each_relaxation_energy_from_ions_beyond_the_cell_eV": 0.29, "states": [{"charge": 0, "net_spin_μB": 0, "structure_in_HSE06": "One C lies 0.36 Å from a 4-fold site of O, with 2 Zr at 2.08 to 2.22 Å, 2 Hf at 2.12 to 2.21 Å and 2 O at 2.65 to 2.67 Å. A 3-fold site of O is empty, 2.18 Å from the C.", "relaxation_energy_eV": {"HSE06": 1.02, "DD-r²SCAN": 1.05, "HISS": 1.1, "r²SCAN": 0.96}, "phonon_energy_meV": {"HSE06": 27, "DD-r²SCAN": 28, "HISS": 28, "r²SCAN": 27}, "Huang_Rhys_factor": {"HSE06": 30.0, "DD-r²SCAN": 31.0, "HISS": 32.0, "r²SCAN": 29.0}}, {"charge": -1, "net_spin_μB": 1, "structure_in_HSE06": "One C lies on a 4-fold site of O, with 2 Zr at 2.08 to 2.17 Å, 2 Hf at 2.12 to 2.15 Å and 2 O at 2.64 to 2.68 Å. A 3-fold site of O is empty, 2.32 Å from the C.", "relaxation_energy_eV": {"HSE06": 1.0, "DD-r²SCAN": 1.04, "HISS": 1.09, "r²SCAN": 0.92}, "phonon_energy_meV": {"HSE06": 27, "DD-r²SCAN": 28, "HISS": 28, "r²SCAN": 26}, "Huang_Rhys_factor": {"HSE06": 30.0, "DD-r²SCAN": 31.0, "HISS": 32.0, "r²SCAN": 28.0}}], "electron_capture": {"reaction": "C_O–v_O(0) + e⁻ → C_O–v_O(-1)", "centre": "neutral", "energy_released_eV": {"HSE06": 1.23, "DD-r²SCAN": 1.62, "HISS": 1.46, "r²SCAN": 0.92}, "barrier_rests_on_an_extended_curve_in": "HSE06", "barrier_on_the_curves_eV": {"HSE06": 0.01, "DD-r²SCAN": 0.09, "HISS": 0.03, "r²SCAN": 0.0}, "Marcus's_barrier_eV": {"HSE06": 0.01, "DD-r²SCAN": 0.08, "HISS": 0.03, "r²SCAN": 0.0}, "emitted_light_eV": {"HSE06": 0.23, "DD-r²SCAN": 0.58, "HISS": 0.37}, "absorbed_light_that_frees_the_carrier_eV": {"HSE06": 2.25, "DD-r²SCAN": 2.67, "HISS": 2.57, "r²SCAN": 1.88}, "direct_multiphonon_cross_section_at_300_K_cm²": {"HSE06": 5.8e-15, "DD-r²SCAN": 9e-16, "HISS": 3.5e-15, "r²SCAN": 8.3e-15}, "its_range_among_the_hybrids_in_decades": 0.8, "in_HSE06": {"coupling_eV_per_u½Å": 0.018, "coupling_taken_at": "C_O–v_O(-1)", "Sommerfeld_factor_at_300_K": 1.0, "coefficient_at_300_K_cm³_per_s": 5.1e-08, "cross_section_cm²": {"150 K": 7.7e-15, "450 K": 4.8e-15}, "its_activation_energy_near_300_K_eV": -0.01}}, "hole_capture": {"reaction": "C_O–v_O(-1) + h⁺ → C_O–v_O(0)", "centre": "attractive", "energy_released_eV": {"HSE06": 4.39, "DD-r²SCAN": 4.71, "HISS": 5.03, "r²SCAN": 3.54}, "barrier_on_the_curves_eV": {"HSE06": "over 2.5", "DD-r²SCAN": "over 2.5", "HISS": "over 2.5"}, "Marcus's_barrier_eV": {"HSE06": "over 2.5", "DD-r²SCAN": "over 2.5", "HISS": "over 2.5", "r²SCAN": 1.8}, "emitted_light_eV": {"HSE06": 3.37, "DD-r²SCAN": 3.66, "HISS": 3.93, "r²SCAN": 2.58}, "its_width_at_0_K_eV": {"HSE06": 0.49, "DD-r²SCAN": 0.49, "HISS": 0.5, "r²SCAN": 0.47}, "absorbed_light_that_frees_the_carrier_eV": {"HSE06": 5.39, "DD-r²SCAN": 5.76, "HISS": 6.13, "r²SCAN": 4.47}, "doubts_on_the_cross_section": "In HSE06 the capture releases over three times its relaxation energy, where one vibration gives far too little, and other routes usually take over. An attractive centre often captures much faster through its hydrogen-like states.", "direct_multiphonon_cross_section_at_300_K_cm²": {"HSE06": "under 1e-24", "DD-r²SCAN": "under 1e-24", "HISS": "under 1e-24", "r²SCAN": "under 1e-24"}, "in_HSE06": {"coupling_eV_per_u½Å": 0.0059, "coupling_taken_at": "C_O–v_O(0)", "Sommerfeld_factor_at_300_K": 9.0}}, "agreement_between_methods": {"the_level_lies": {"in the gap's upper half": "HSE06, DD-r²SCAN, HISS and r²SCAN"}, "the_lower_barrier_on_the_curves_is": {"the electron's": "HSE06, DD-r²SCAN, HISS and r²SCAN"}, "the_electron's_capture_is": {"inverted": "HSE06, DD-r²SCAN, HISS and r²SCAN"}, "the_hole's_capture_is": {"inverted": "HSE06, DD-r²SCAN, HISS and r²SCAN"}, "range_of_λ_among_the_hybrids_as_percent_of_its_mean": 8}, "atoms_in_HSE06": {"orbital_that_takes_the_carrier": "By Löwdin's projections at x = 0.5 and one k-point, which can make like atoms differ, it has 38% on Zr3 (mostly d), 16% on Hf1 (mostly d) and 12% on Zr1 (mostly d), and 3% on the half of the atoms that is furthest from the defect.", "bonds_and_near_distances_that_change_most_Å_from_0_to_-1": ["Zr3–Hf1 4.133 → 3.924", "Zr1–Zr3 4.113 → 3.930", "Zr1–Hf1 3.746 → 3.570", "Zr1–O11 2.993 → 3.128", "Zr3–O10 2.058 → 2.180", "Hf2–C1 2.214 → 2.150", "Zr1–O8 2.240 → 2.290", "Hf1–O9 2.167 → 2.215", "O7–Zr4 2.223 → 2.176"], "shortest_distances_between_a_vacancy's_neighbours_Å": ["Zr–Hf 3.75 → 3.57 (3.42 in the perfect crystal)", "Zr–Zr 4.11 → 3.93 (3.76 in the perfect crystal)", "Zr–Hf 4.13 → 3.92 (3.72 in the perfect crystal)"], "columns": "atom | place at x = 0, in Å from the defect's middle | move to x = 1, in Å | moments at x = 0 and 1, in μB | Bader charges likewise", "nearest_atoms": ["C1 | 0.33 1.00 -0.25 | 0.02 0.15 -0.01 | 0.00 0.04 | -1.98 -1.99", "Zr1 | 1.62 0.04 1.05 | -0.10 -0.01 -0.03 | 0.00 0.14 | 2.51 2.45", "Hf1 | -0.87 0.10 -1.74 | 0.03 -0.03 0.09 | 0.00 0.15 | 2.59 2.53", "Hf2 | 1.72 2.23 -1.47 | 0.01 0.02 -0.02 | 0.00 0.02 | 2.67 2.65", "Zr2 | -1.11 2.21 0.92 | -0.01 0.02 0.00 | 0.00 0.01 | 2.62 2.60", "Zr3 | -1.28 -2.88 1.09 | 0.06 0.09 -0.09 | 0.00 0.35 | 2.69 2.33", "O1 | -2.75 -1.67 0.24 | -0.13 -0.05 0.01 | 0.00 0.02 | -1.39 -1.39", "O2 | 0.75 -1.15 2.59 | 0.08 0.07 0.16 | 0.00 0.03 | -1.41 -1.41", "O3 | 0.26 1.38 2.37 | -0.04 -0.01 -0.01 | 0.00 0.00 | -1.39 -1.39", "O4 | 2.24 -1.70 0.18 | 0.02 -0.01 0.03 | 0.00 0.02 | -1.38 -1.40", "O5 | -2.34 0.93 -0.38 | 0.00 -0.02 0.03 | 0.00 0.00 | -1.39 -1.40", "O6 | 0.19 1.37 -2.94 | 0.01 -0.03 0.01 | 0.00 0.00 | -1.38 -1.38", "O7 | 0.33 -3.60 -0.27 | 0.04 -0.07 -0.02 | 0.00 0.01 | -1.41 -1.41", "O8 | 3.14 1.02 -0.26 | -0.02 -0.01 -0.01 | 0.00 0.00 | -1.38 -1.38", "O9 | -2.45 1.03 -2.90 | 0.01 -0.03 0.03 | 0.00 0.00 | -1.39 -1.39", "O10 | -2.45 -4.10 2.26 | 0.00 0.02 -0.01 | 0.00 0.01 | -1.36 -1.38", "Zr4 | 1.44 -5.08 0.97 | 0.01 0.00 0.00 | 0.00 0.00 | 2.74 2.74", "O11 | 3.46 -1.63 2.72 | 0.04 -0.04 0.03 | 0.00 0.00 | -1.39 -1.39"]}, "curves_in_HSE06": {"columns": "x | Q in u½Å | the cell's energy in eV above its own minimum, of C_O–v_O(0) | of C_O–v_O(-1). Brackets mark a point that the curve leaves out, as one charge's electrons are changing their state there or before it, and a dash one that wasn't obtained.", "points": ["-1.79 | -5.22 | 2.610 | –", "-1.33 | -3.88 | 1.408 | –", "-0.88 | -2.57 | 0.607 | –", "-0.43 | -1.26 | 0.144 | (1.349)", "0.00 | 0.00 | 0.000 | 0.714", "0.25 | 0.73 | 0.047 | 0.409", "0.50 | 1.46 | 0.187 | 0.184", "0.75 | 2.19 | 0.417 | 0.047", "1.00 | 2.92 | 0.737 | 0.000", "1.44 | 4.20 | 1.498 | 0.143", "1.89 | 5.53 | 2.567 | 0.602", "2.36 | 6.89 | 3.934 | 1.400", "2.85 | 8.32 | 5.657 | 2.599"]}, "host_crystal": {"primitive_cell_Å": ["0.0000 5.0511 0.0000", "-0.0077 0.0000 5.0781", "5.2654 0.0000 -0.0080"], "supercell_matrix": [[-2, 1, -1], [1, -2, -1], [-1, -2, 1]], "nearest_image_Å": 12.5, "means_over_directions_in_r²SCAN": {"optical_permittivity": 4.88, "static_permittivity": 23.6, "mean_longitudinal_optical_phonon_meV": 83}, "masses_of_one_band_and_valley_in_HSE06": {"electron": {"density_of_states": 1.8, "harmonic_mean": 1.8}, "hole": {"density_of_states": 2.5, "harmonic_mean": 1.7}}}, "notes_on_the_results": {"notes_with_values_in_HSE06_unless_they_name_another_method": ["This C_O–v_O(0) lies 0.06 eV above the lowest that was found at that charge, which lies on site 1 of O's 4 kinds (1 Hf and 2 Zr at a mean 2.11 Å in the crystal) and site 1 of O's 4 kinds (1 Hf and 2 Zr at a mean 2.11 Å in the crystal). The level between the two charges' lowest states, which needs a change of site, is at 4.44 eV from the valence band's edge.", "C_O–v_O(-1) is never the lowest charge (a negative U), by at least 0.02 eV: 0 and -2 are equal at 4.42 eV from the valence band's edge, though their lowest states and its own aren't all on one kind of site.", "When the lowest C_O–v_O(0) was given an electron, it relaxed to a state 0.15 eV above the lowest C_O–v_O(-1), which lies on site 1 of O's 4 kinds (1 Hf and 2 Zr at a mean 2.11 Å in the crystal) and site 4 of O's 4 kinds (2 Hf and 2 Zr at a mean 2.19 Å in the crystal)."]}, "run_times": ["HSE06 relaxation and search for lower electronic states in our DFT code, 4 runs (143 atoms): 27 to 34 s each on one H100.", "HSE06 in our DFT code: both charges' relaxations, the points of both curves, and the searches for lower electronic states (143 atoms): 194 s on one H100.", "HSE06 relaxation of the perfect supercell, and band edges in the primitive cell, in our DFT code (144 atoms): 24 s on one H200.", "HSE06 electron–phonon couplings with the band edges in our DFT code (143 atoms): 142 s on one H100.", "DD-r²SCAN in our DFT code: both charges' relaxations, the points of both curves, and the searches for lower electronic states (143 atoms): 246 s on one H100.", "DD-r²SCAN relaxation of the perfect supercell, and band edges in the primitive cell, in our DFT code (144 atoms): 24 s on one H200.", "HISS in our DFT code: both charges' relaxations, the points of both curves, and the searches for lower electronic states (143 atoms): 267 s on one H100.", "HISS relaxation of the perfect supercell, and band edges in the primitive cell, in our DFT code (144 atoms): 34 s on one H200.", "r²SCAN in our DFT code: both charges' relaxations, the points of both curves, and the searches for lower electronic states (143 atoms): 1,030 s on 32 vCPUs (AMD EPYC 9755).", "r²SCAN relaxation of the perfect supercell, and band edges in the primitive cell, in our DFT code (144 atoms): 17 s on 32 vCPUs (AMD EPYC)."]}